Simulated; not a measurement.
{"formula": "Zn2P2Se6", "space_group": "R-3", "property": "spin–orbit splittings at the band edges", "method": {"name": "r²SCAN with spin–orbit coupling", "program": "dft", "known_error": "In our tests on 11 semiconductors with no atom heavier than tellurium, r²SCAN's split-off energies were typically 5% under the measured ones (in Carrier and Wei, arXiv:cond-mat/0403409), while its gaps are usually too narrow, and its spin splittings have had only one test against measurement (Sakano et al., arXiv:1205.3005)."}, "notes": ["The bands, and so the gap, were made self-consistent with spin–orbit coupling, with no atom moved.", "The crystal has an inversion, which with time reversal keeps every level twofold, so no band's spins are split.", "Coordinates of k are in the reciprocal axes of the conventional cell.", "The remaining notes are on the crystal's structure and ground state.", "The gap in r²SCAN+rVV10 is typically 20 to 30% too narrow, by our tests."], "caution": "The crystal's structure or ground state is in some doubt; see the notes after the results.", "structure": {"cell": {"a": 6.277, "c": 20.019}, "sites": [["Zn", "6c", 0, 0, 0.1675], ["P", "6c", 0, 0, 0.4445], ["Se", "18f", 0.0035, 0.3313, 0.917]], "relaxed_in": "r²SCAN+rVV10", "starting_structure": "a calculated one from the Open Quantum Materials Database"}, "values": {"r²SCAN_gap_without_the_coupling_eV": 1.7, "r²SCAN_gap_with_the_coupling_eV": 1.69, "valence_top_at": "near k = (0.33, 0.33, 0.5)", "conduction_bottom_at": "Γ", "valence_spin_splitting_meV": 0, "valence_spin_splitting_coefficient_α_eV_Å": 0, "conduction_spin_splitting_meV": 0, "conduction_spin_splitting_coefficient_α_eV_Å": 0}, "ground_state": {"method": "r²SCAN+rVV10", "program": "dft", "energy_above_hull_meV_per_atom": 0, "magnetic_order": "none"}, "notes_on_the_results": {"notes": ["Without the coupling, neither edge is a threefold level that lies clear of the other bands, so no split-off energy is given.", "The remaining notes are on the crystal's structure and ground state.", "Learned potentials relaxed some other structures of this formula and put them higher, and DFT didn't calculate them, so one may still be lower."]}, "run_times": {"this_property": ["r²SCAN single point, 2 runs (10 atoms): 6 s (50 k-points) and 11 s (196 k-points) on 4 vCPUs (AMD EPYC).", "r²SCAN single point with band energies, 4 runs (10 atoms, 50 k-points): from 6 s (bands at 15 k-points) to 14 s (bands at 64 k-points) on 4 vCPUs (AMD EPYC), summing to 37 s.", "r²SCAN+SOC single point with band energies (10 atoms, 50 k-points, with a search for the band edges over many further k-points): 10 s on 16 vCPUs (AMD EPYC).", "Together these used 6.3 vCPU-minutes."]}}